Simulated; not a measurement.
{"material": "amorphous Zr₀.₉Ba₀.₁O₁.₉ on 4H-SiC", "family": "amorphous insulators on GaN and silicon carbide", "design": {"channel": "4H-SiC", "host": "Zr", "guest": "Ba", "share": 0.1, "nitrogen": 0}, "what": "band alignment of amorphous Zr₀.₉Ba₀.₁O₁.₉ on 4H-SiC(0001)", "method": "The line-up is the mean of 10 stacks in r²SCAN, and the insulator's edges are the median of 6 vibrating cells in dielectric-dependent PBE0. All were quenched with the learned potential PET-MAD. The channel's edges are HSE06's, with spin–orbit coupling. The code is our DFT code, but for the channel's lattice and spin–orbit shift and the permittivity, which are VASP's. The interfaces are abrupt, with no interlayer. A stack has a gap if r²SCAN gives it over 0.3 eV at its one k-point. The others are averaged in, and the barriers are unsound if they are the majority. The optical permittivity is from r²SCAN in VASP.", "check_against_measurements": {"summary": "Barriers for holes were compared with 18 photoemission values from three groups, mostly of simple oxides on GaN. A change of insulator within one group's values was 0.63 eV off, against 1.03 eV for predicting no change, but among the metal oxides alone it was hardly better than predicting no change. Barriers for electrons failed the same check (1.6 eV off, no better than no change), and oxynitrides, the interface's own dipole and the other properties are unchecked.", "properties": {"barrier for holes": {"bar": "missed, with an error in a change of 0.63 eV, where 0.5 was allowed and predicting no change gives 1.03", "least_change_taken_as_resolved": "0.65 eV"}}, "failed": {"barrier for electrons": "an error in a change of 1.63 eV, against a bar of 0.50 and 1.60 for predicting no change"}}, "known_limit": "Against 12 measured cases on GaN and SiC, ten of this method's conduction edges were within about 0.8 eV, as often high as low. MgO's was about 3 eV too low, and that of an oxide of Al and Ti 1.5 eV too high. So a change in the barrier for electrons between insulators was no better than predicting none.", "caveats": ["By our own rule, a cell is partly crystallised if its cations' strongest Bragg peak is over half a perfect crystal's. Glassy ones have 0.15 to 0.4 of it, and some lie between.", "The hybrid's gaps of these glasses can miss those of real films by about 2 eV either way. Silica's is 9.9 eV against a measured 8.9 (Afanas'ev and Stesmans, 2000), and MgO's barriers on GaN are 2.3 eV for holes and 0.1 for electrons, against a measured 1.2 and 2.8 (Supardan and colleagues, 2019)."], "percent_of_stacks_with_a_gap": 100.0, "channel_gap_ev": 3.137, "values": {"electron_barrier_ev": 0.45, "hole_barrier_ev": 1.984, "insulator_gap_ev": 5.571, "density_g_cm3": 5.258, "optical_permittivity": 4.34}, "standard_errors_of_sampling": {"electron_barrier_ev": 0.084, "hole_barrier_ev": 0.089, "insulator_gap_ev": 0.086, "density_g_cm3": 0.077, "optical_permittivity": 0.042}, "partly_crystallised_but_counted_with_the_rest": {"stacks": "0 of 10", "cells_of_the_glass": "1 of 6"}, "definitions": "The barrier for holes is the channel's valence edge less the insulator's, and that for electrons is the insulator's conduction edge less the channel's. By our own rule, the glass's valence edge passes over one filled level for every 20 anions, which in oxides usually puts it 0.2 to 0.7 eV under the highest, and with nitrogen can put it further. Its conduction edge passes over up to as many empty levels that are spread over fewer than ten atoms.", "run_times": ["r²SCAN and HSE06 on the channel's crystal in our DFT code (8 atoms): 8 s on 16 vCPUs (Intel Xeon).", "melt, quench and vibrations of the glass with PET-MAD, 6 runs (99 atoms): 1,685 to 2,262 s each on 4 vCPUs (AMD EPYC, Intel Xeon).", "r²SCAN relaxation of the glass in our DFT code, 6 runs (99 atoms): 126 to 374 s each on 16 vCPUs (AMD EPYC).", "levels of the glass in our DFT code, once with HSE06 and twice with dielectric-dependent PBE0, 6 runs (99 atoms): 277 to 723 s each on 16 vCPUs (AMD EPYC, Intel Xeon).", "melt and quench of the insulator on the channel with PET-MAD, 10 runs (270 atoms): 706 to 1,478 s each on 16 vCPUs (AMD EPYC, Intel Xeon).", "r²SCAN relaxation of the stack in our DFT code, 10 runs (366 atoms): 231 to 493 s each on 16 vCPUs (AMD EPYC, Intel Xeon)."]}